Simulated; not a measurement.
{"formula": "Tb2FeC4", "space_group": "Ibam", "property": "altermagnetism and spin splitting", "method": {"name": "r²SCAN", "program": "our DFT code", "known_error": "Its classing of a given order agreed with a second analysis for all 137 antiferromagnets in our tests, so it is as sure as the calculated order and structure."}, "notes": ["The class leaves out the moments of the 4f electrons that are held in the core, and so holds only while those have no order of their own.", "The remaining notes are on the crystal's structure and ground state.", "Tb is calculated as trivalent, with its 4f electrons held in the core, so their moment and levels are left out. Its PAW file is pslibrary's, regenerated with an added f projector that was set by agreement with VASP.", "r²SCAN puts the magnetic metals Cr, Fe and Co too low in energy beside many of their compounds, so one that has been made can seem unstable, most of all where that element is among its competing phases."], "caution": "The crystal's structure or ground state is in some doubt; see the notes after the results.", "values": {"is_altermagnet_without_4f_moments": false, "largest_spin_moment_within_a_sphere_without_4f_moments_μB": 0.6}, "structure": {"cell": {"a": 7.459, "b": 9.692, "c": 5.031}, "sites": [["Tb", "8j", 0.1585, 0.3558, 0], ["Fe", "4a", 0, 0, 0.25], ["C", "8j", 0.1649, 0.0777, 0], ["C", "8j", 0.1638, 0.6279, 0]], "relaxed_in": "r²SCAN", "starting_structure": "a calculated one from the Materials Project"}, "ground_state": {"method": "r²SCAN", "program": "our DFT code", "energy_above_hull_meV_per_atom": 2, "magnetic_order_without_4f_moments": "antiferromagnetic"}, "notes_on_the_results": {"notes": ["In the calculated order, spins are parallel out to 5.03 Å, and opposed in half of the Fe–Fe pairs at 6.12 Å and in half at 6.61 Å. The real crystal's pattern can be another.", "It isn't an altermagnet, since a translation takes one spin's atoms to the other's, which makes the two spins' bands the same at every k-point. None of the orders that were searched is one.", "The remaining notes are on the crystal's structure and ground state.", "DFT often gives a metal weak moments, outside its 4f shells, that the real one lacks, so this one's may not be real."]}}